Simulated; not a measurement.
{"series": "Si in place of Al at the dislocations of AlAs", "what_changes": "the dislocation", "about": "These values are gathered from the members' own records, and the series may have further members that aren't given here. A pair of members is compared in the methods that have both. The methods disagree on it if two put it in opposite orders, each by more than any stated margin, and it's otherwise too close to tell if one is within that margin. Signs are counted likewise. A percentage is null where the mean size is within the margin. Agreement between methods doesn't show that they're right.", "quantities": [{"quantity": "the binding energy at the best place found, with the Fermi level at mid-gap unless a note says otherwise, in eV (positive for attraction)", "methods_and_checks": ["Plane-wave PAW DFT, on periodic arrays of dislocations 1 to 4 nm apart. r²SCAN relaxed the structures, and the other methods are single points. This kind of calculation missed its small check against measurements. In Si, r²SCAN binds neutral O 44% and neutral B 90% more strongly than measured, and neutral Au 53% more weakly, though measurements average over sites. A weaker check of sites, mostly against images of nitride alloys, passed with 9 of 10: in eight cases in GaN, AlN and diamond (four from one experiment) r²SCAN puts the solute on the observed side of the core, as its size alone would, and in GaN it picks the dislocation that gathers more Al, but not the one that gathers more Mg. Binding energies in other hosts, and the charge levels, are unchecked."], "members": [{"member": "90° Shockley partial (Al core; double period)", "note": "Its charge is +1 at the core and +1 in the perfect crystal. Its record lists doubts.", "r²SCAN": 1.2, "HSE06": 1.16, "dielectric-dependent r²SCAN hybrid": 1.23}, {"member": "90° Shockley partial (As core; double period)", "note": "Its charge is −1 at the core and +1 in the perfect crystal. Its record lists doubts."}, {"member": "30° Shockley partial (Al core)", "note": "Its charge is +1 at the core and +1 in the perfect crystal. Its record lists doubts.", "r²SCAN": 1.1, "HSE06": 1.07, "dielectric-dependent r²SCAN hybrid": 1.13}, {"member": "30° Shockley partial (As core)", "note": "Its charge is +1 at the core and +1 in the perfect crystal. Its record lists doubts.", "r²SCAN": 0.07, "HSE06": 0.07, "dielectric-dependent r²SCAN hybrid": 0.07}, {"member": "perfect 60° dislocation (Al core)", "note": "Its charge is −1 at the core and +1 in the perfect crystal. Its record lists doubts.", "r²SCAN": 1.16, "HSE06": 0.94, "dielectric-dependent r²SCAN hybrid": 1.09}, {"member": "perfect 60° dislocation (As core)", "note": "Its charge is +1 at the core and +1 in the perfect crystal. Its record lists doubts.", "r²SCAN": 0.62, "HSE06": 0.62, "dielectric-dependent r²SCAN hybrid": 0.64}]}]}